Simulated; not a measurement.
{"formula": "K2F13", "space_group": "P-1", "property": "effective masses", "method": {"name": "r²SCAN without spin–orbit coupling or phonons, as the bare bands' conductivity masses, averaged over each edge's carriers at 300 K", "program": "The DFT code and BoltzTraP2 26.3.1"}, "notes": ["A carrier's mass is the harmonic mean over directions.", "The distance to the next band is the least at one k-point, among the states within 0.1 eV of the edge.", "A density-of-states mass is that of one band with both spins which would hold as many carriers.", "The moments are held in their order, which a real crystal may have lost at 300 K. Another order, even of nearly the same energy, can halve or double a heavy mass.", "Values are capped at 50 mₑ. A heavier mass is only rough, and the interpolation's noise can make it far too light.", "Coordinates of k are in the reciprocal axes of the conventional cell.", "The remaining notes are on the crystal's structure and ground state.", "DFT overbinds the F₃⁻ ion. In our test of the free ion, F⁻ and F₂ bind by 1.03 eV in CCSD(T), but by 1.76 in r²SCAN and 1.24 in HSE06. So a crystal that holds it can seem more stable than it is, by about that difference for each ion. In our tests on three salts of Br₃⁻ and I₃⁻, which are measured from the solid halogens, r²SCAN and HSE06 differed by under 0.1 eV, against 0.6 to 0.7 for those of F₃⁻.", "Where the moments lie on non-metals, the gap in r²SCAN can be far narrower than a hybrid functional's.", "r²SCAN can choose the wrong magnetic order, or give one to a crystal that really has none."], "caution": "Some of these results are doubtful; see the notes after them.", "structure": {"cell": {"a": 4.652, "b": 6.354, "c": 8.203, "alpha": 83.25, "beta": 89.2, "gamma": 94.51}, "sites": [["K", "2i", 0.341, 0.9659, 0.2594], ["F", "1a", 0, 0, 0], ["F", "2i", 0.1544, 0.9633, 0.5753], ["F", "2i", 0.1543, 0.4482, 0.2313], ["F", "2i", 0.2284, 0.3154, 0.5904], ["F", "2i", 0.2577, 0.5414, 0.5895], ["F", "2i", 0.2626, 0.8352, 0.9633], ["F", "2i", 0.3849, 0.4063, 0.1303]], "relaxed_in": "r²SCAN", "starting_structure": "a calculated one from the Alexandria database"}, "values": {"electron_mass_mₑ": 43, "electron_masses_by_direction_mₑ": {"at 14° from a": 22, "at 16° from the normal to the ac plane": 45, "at 3° from the normal to the ab plane": "over 50"}, "electron_density_of_states_mass_mₑ": 11, "effective_density_of_conduction_states_at_300_K_per_cm3": 9.3e+20, "conduction_bottom_at": "zone-boundary point k = (0.5, −0.5, 0)", "distance_to_the_next_conduction_band_of_its_spin_eV": 0.54, "distance_to_the_conduction_bottom_of_the_other_spin_eV": 0.58, "hole_mass_mₑ": 14, "hole_masses_by_direction_mₑ": {"along a": 4.7, "at 4° from b": "over 50", "normal to the ab plane": "over 50"}, "hole_density_of_states_mass_mₑ": 15, "effective_density_of_valence_states_at_300_K_per_cm3": 1.5e+21, "valence_top_at": "zone-boundary point k = (0, 0, 0.5)", "distance_to_the_next_valence_band_of_its_spin_eV": 0.13, "distance_to_the_valence_top_of_the_other_spin_eV": 0.0}, "ground_state": {"method": "r²SCAN", "program": "dft", "energy_above_hull_meV_per_atom": 50, "magnetic_order": "ferromagnetic", "kind_of_order_is_decided_in_this_method": false}, "notes_on_the_results": {"notes": ["Electrons, whose edge lies at the zone-boundary point k = (0.5, −0.5, 0): 22.0 mₑ at 14° from a, 44.7 at 16° from the normal to the ac plane and 380 at 3° from the normal to the ab plane, with a harmonic mean of 42.5. Their density-of-states mass, that of one band with both spins which would hold as many carriers as all their valleys do, is 11.2 mₑ. At the edge's own wavevector, the next band of its spin lies 0.67 eV higher. Among the states within 0.1 eV of the edge, that vertical distance falls to about 0.54 eV. The other spin's edge lies about 0.58 eV higher.", "Holes, whose edge lies at the zone-boundary point k = (0, 0, 0.5): 4.73 mₑ along a, 350 at 4° from b and 57000 normal to the ab plane, with a harmonic mean of 14.0. Their density-of-states mass, that of one band with both spins which would hold as many carriers as all their valleys do, is 15.5 mₑ. At the edge's own wavevector, the next band of its spin lies 0.25 eV lower. Among the states within 0.1 eV of the edge, that vertical distance falls to about 0.13 eV. The other spin's edge lies at about the same level.", "HSE06 puts the valence top at zone-boundary point k = (0, 0.5, 0), so the holes' masses may differ from these.", "The gap of these bands, 1.99 eV, is well under HSE06's, 3.89, so their edges may be other states than the real ones, or have other shapes.", "The remaining notes are on the crystal's structure and ground state.", "The crystal's relaxation moved far from the starting structure.", "Another structure of this formula, one from Alexandria in space group P-1 too but with its atoms arranged differently, lies 5 meV per atom below the crystal.", "The magnetic order is undecided, since the lowest states are too close to rank with confidence."], "on_the_method": {"known_error": "We have no test on magnets or on bands as narrow as its electrons' and holes', whose masses depend strongly on the functional, and whose real carriers often hop as small polarons."}}, "run_times": {"this_property": ["r²SCAN single point with band energies, 5 runs (15 atoms, 168 k-points, spin-polarised): from 17 s (bands at 122 k-points) to 68 s (bands at 320 k-points) on 16 vCPUs, summing to 2.8 min.", "BoltzTraP2, band interpolation and Boltzmann transport (15 atoms, 8 bands, 382 irreducible k-points): 6 s on 4 vCPUs (AMD EPYC).", "Together these used 45 vCPU-minutes."]}}